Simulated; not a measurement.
{"material": "amorphous Al₅₂Hf₃₂Si₁₆ oxynitride with 10% N", "family": "amorphous high-κ oxides", "design": {"base": "Al", "second": "Hf", "second_percent": 32, "third": "Si", "third_percent": 16, "fourth": null, "fourth_percent": 0, "nitrogen": 10}, "nominal_atomic_percent": {"Al": 19.57, "Hf": 12.04, "N": 6.24, "O": 56.13, "Si": 6.02}, "method": "One cell of this glass, which learned potentials quenched from the melt and DFT then relaxed. One cell's values scatter about the glass's. Springs kept the hot anions from pairing. So fast a quench leaves more disorder than a real glass has, and the composition may really crystallise or unmix. VASP then calculated the cells in r²SCAN+rVV10 at one k-point, without spin. A cell counts as relaxed if no force is over 0.15 eV/Å. A learned potential proposes how the ions follow a strain or a field, and directions in which it slides are pinned. That can leave one cell's modulus a fifth too high. The moduli are Voigt's averages, an upper bound. Neighbours are counted within 1.32 times the cation's usual distance to its three nearest anions, and their means are over the cations. The mean bond length averages each kind of bond's median. The formation energy is from the elements' crystals and molecules, whose runs had their own cutoff and k-meshes, with no correction. The electrons' responses are plain r²SCAN's. The spectrum is of independent electrons on a finer mesh, with the empty bands raised by HSE06's shift. Tauc's line is fitted where α is 30,000 to 200,000 per cm, and no gap is given where it ends well below the cells' lowest transitions. The index is at 633 nm, from ε∞ in a finite field, with that spectrum's dispersion.", "check_against_measurements": {"summary": "Against measurements on dense films and bulk glasses of oxides and oxynitrides, this method's mean error, and its root-mean-square error in a change, were: density 1% low and 5% (45 cases); Young's modulus 18% low and 21% (29 cases); index 1% high and 3% (34 cases); dielectric constant κ 3% low and 37% (76 cases); Tauc gap 13% low and 23% (31 cases, and 1 with no value). Over amorphous materials of all sorts, they were 1% high and 2% for 50 bond lengths, and 1% high and 13% for 53 coordination numbers. No formation energy or thermal conductivity was compared.", "properties": {"density": {"bar": "met", "least_change_taken_as_resolved": "12%"}, "Young's modulus": {"bar": "missed, with an error in a change of 21% (23% among films), against a bar of 11% and 64% for predicting no change", "least_change_taken_as_resolved": "26%"}, "refractive index": {"bar": "missed, with an error in a change of 4.1% among films, against a bar of 3.5% and 19% for predicting no change", "least_change_taken_as_resolved": "7%"}, "dielectric constant κ": {"bar": "missed, with an error in a change of 37% (45% among films), against a bar of 15% and 90% for predicting no change", "least_change_taken_as_resolved": "57%"}, "Tauc gap": {"bar": "missed, with an error in a change of 23%, against a bar of 9% and 39% for predicting no change", "least_change_taken_as_resolved": "26%"}, "mean bond length": {"bar": "missed, with an error in a change of 2.7% among films, against a bar of 2% and 22% for predicting no change", "least_change_taken_as_resolved": "4%"}, "mean coordination number": {"bar": "missed, with an error in a change of 13% (15% among films), against a bar of 10% and 69% for predicting no change", "least_change_taken_as_resolved": "17%"}}}, "atoms_in_the_cell": {"Al": 20, "Hf": 12, "N": 6, "O": 57, "Si": 6}, "density_g_per_cm3": 5.378, "youngs_modulus_gpa": 128.004, "mean_coordination": 4.974, "mean_bond_length_angstrom": 1.915, "formation_energy_ev_per_atom": -3.094, "static_dielectric_constant": 11.436, "refractive_index": 1.855, "tauc_gap_ev": 5.077, "bulk_modulus_gpa": 107.083, "shear_modulus_gpa": 49.203, "electronic_dielectric_constant": 3.358, "hse06_gap_between_levels_at_gamma_ev": 4.854, "failures": [], "structure_from_the_learned_potential": {"cubic_cell_side_angstrom": 10.616, "positions_angstrom": {"Al": [[8.688, 9.364, 6.278], [3.977, 6.596, 4.42], [3.3, 4.462, 6.759], [2.964, 6.034, 9.437], [7.108, 1.127, 10.555], [3.937, 3.985, 3.511], [5.373, 0.744, 6.796], [2.065, 5.551, 1.377], [0.646, 10.446, 2.502], [8.727, 9.379, 0.856], [4.041, 7.272, 7.283], [0.613, 3.119, 3.137], [4.006, 1.207, 10.461], [7.305, 1.441, 5.211], [3.001, 9.046, 8.853], [10.546, 0.759, 5.416], [6.394, 3.943, 7.429], [3.367, 9.424, 3.159], [2.184, 2.373, 1.308], [7.226, 3.448, 2.555]], "Hf": [[7.752, 6.328, 9.825], [5.649, 3.944, 0.007], [2.616, 1.888, 5.187], [9.678, 2.289, 0.668], [9.486, 5.467, 2.551], [10.249, 9.484, 8.677], [2.105, 1.543, 8.242], [4.775, 6.578, 1.422], [7.03, 6.599, 4.841], [5.138, 1.139, 3.25], [1.511, 8.915, 5.652], [1.037, 8.031, 0.791]], "N": [[3.981, 5.066, 0.051], [0.613, 1.521, 1.837], [10.413, 8.924, 6.77], [1.243, 5.968, 10.141], [8.818, 0.722, 6.088], [6.763, 2.189, 6.872]], "O": [[1.436, 0.502, 6.354], [8.195, 1.518, 9.08], [0.294, 4.774, 3.916], [9.297, 5.535, 0.462], [9.425, 3.418, 2.398], [2.608, 2.314, 10.098], [3.221, 0.312, 4.084], [5.087, 9.649, 2.927], [1.186, 7.014, 5.18], [3.396, 5.558, 2.732], [9.257, 6.591, 4.327], [6.87, 9.924, 10.136], [3.149, 8.154, 4.302], [6.567, 5.795, 0.7], [7.594, 5.039, 3.311], [7.49, 8.784, 1.913], [7.512, 2.87, 0.824], [5.382, 3.614, 2.238], [3.702, 1.384, 1.571], [9.375, 5.527, 8.646], [6.699, 7.619, 8.783], [4.519, 2.602, 4.546], [2.858, 7.238, 1.033], [7.143, 2.056, 3.612], [3.57, 4.952, 5.066], [3.362, 0.044, 9.323], [10.261, 9.254, 1.684], [6.898, 4.587, 9.06], [3.739, 1.252, 6.931], [5.145, 8.417, 0.78], [3.932, 7.571, 9.07], [6.167, 0.51, 1.451], [10.349, 5.282, 6.386], [5.119, 6.879, 5.948], [1.37, 8.791, 9.507], [2.46, 2.969, 3.321], [8.21, 9.54, 7.982], [9.229, 3.148, 7.31], [0.519, 2.192, 4.663], [0.374, 0.696, 8.79], [2.883, 5.918, 7.623], [5.642, 9.918, 7.766], [0.566, 6.547, 2.064], [7.618, 8.335, 5.401], [5.911, 0.376, 5.12], [4.741, 4.084, 7.581], [10.435, 3.472, 9.854], [2.114, 3.15, 6.904], [5.522, 6.739, 3.438], [2.971, 8.73, 7.073], [9.259, 8.245, 10.152], [5.507, 1.972, 9.979], [1.305, 3.963, 1.493], [0.372, 10.088, 4.233], [8.748, 0.521, 0.666], [2.075, 9.499, 1.982], [7.619, 5.108, 6.537]], "Si": [[8.32, 1.795, 7.516], [10.473, 5.077, 9.943], [0.025, 5.984, 4.985], [6.063, 9.461, 1.581], [9.117, 4.742, 7.199], [6.762, 9.237, 8.681]]}}, "structure_relaxed_by_dft": {"cubic_cell_side_angstrom": 10.59, "positions_angstrom": {"Al": [[8.682, 9.335, 6.255], [3.971, 6.568, 4.398], [3.299, 4.459, 6.75], [2.959, 6.022, 9.405], [7.093, 1.128, 10.538], [3.939, 3.97, 3.492], [5.348, 0.734, 6.784], [2.084, 5.53, 1.357], [0.625, 10.421, 2.485], [8.676, 9.345, 0.835], [4.046, 7.274, 7.263], [0.6, 3.111, 3.114], [3.988, 1.202, 10.43], [7.281, 1.429, 5.201], [2.987, 9.027, 8.837], [10.512, 0.775, 5.408], [6.373, 3.93, 7.422], [3.348, 9.397, 3.151], [2.188, 2.378, 1.314], [7.232, 3.434, 2.54]], "Hf": [[7.746, 6.323, 9.807], [5.629, 3.932, 10.581], [2.604, 1.892, 5.17], [9.658, 2.28, 0.621], [9.471, 5.446, 2.537], [10.208, 9.446, 8.672], [2.081, 1.56, 8.222], [4.767, 6.571, 1.421], [7.017, 6.581, 4.822], [5.128, 1.137, 3.244], [1.52, 8.915, 5.627], [1.042, 8.002, 0.799]], "N": [[3.946, 5.055, 0.078], [0.605, 1.523, 1.814], [10.401, 8.895, 6.767], [1.244, 5.979, 10.112], [8.793, 0.718, 6.081], [6.732, 2.171, 6.866]], "O": [[1.421, 0.52, 6.352], [8.191, 1.529, 9.079], [0.299, 4.758, 3.904], [9.28, 5.494, 0.456], [9.392, 3.399, 2.379], [2.609, 2.331, 10.077], [3.198, 0.299, 4.091], [5.061, 9.62, 2.921], [1.192, 7.007, 5.178], [3.387, 5.542, 2.737], [9.237, 6.575, 4.315], [6.896, 9.886, 10.124], [3.143, 8.127, 4.294], [6.548, 5.77, 0.697], [7.575, 5.024, 3.304], [7.475, 8.757, 1.941], [7.495, 2.865, 0.81], [5.373, 3.593, 2.226], [3.695, 1.368, 1.567], [9.352, 5.527, 8.615], [6.67, 7.582, 8.743], [4.51, 2.595, 4.538], [2.865, 7.244, 1.059], [7.128, 2.043, 3.602], [3.588, 4.925, 5.058], [3.325, 0.057, 9.296], [10.226, 9.234, 1.644], [6.899, 4.561, 9.039], [3.72, 1.257, 6.91], [5.15, 8.405, 0.752], [3.923, 7.558, 9.053], [6.168, 0.508, 1.46], [10.329, 5.263, 6.368], [5.116, 6.854, 5.932], [1.36, 8.768, 9.487], [2.462, 2.951, 3.292], [8.188, 9.515, 7.954], [9.203, 3.136, 7.285], [0.518, 2.196, 4.642], [0.351, 0.696, 8.786], [2.881, 5.923, 7.59], [5.612, 9.894, 7.772], [0.567, 6.526, 2.067], [7.596, 8.314, 5.395], [5.886, 0.365, 5.111], [4.717, 4.067, 7.618], [10.443, 3.467, 9.784], [2.101, 3.164, 6.888], [5.511, 6.725, 3.418], [2.966, 8.726, 7.057], [9.182, 8.172, 10.122], [5.5, 1.95, 9.953], [1.288, 3.962, 1.489], [0.352, 10.075, 4.22], [8.731, 0.519, 0.684], [2.059, 9.485, 1.98], [7.589, 5.093, 6.511]], "Si": [[8.294, 1.784, 7.502], [10.459, 5.073, 9.902], [0.036, 5.972, 4.971], [6.049, 9.435, 1.59], [9.09, 4.728, 7.174], [6.748, 9.203, 8.661]]}}, "run_times": ["melt and quench on the learned potential PET-MAD-S 1.6 (with VASP's single points, to correct its pressure), 6 runs (96 to 101 atoms): 3,184 to 3,463 s each on 4 vCPUs (Intel Xeon).", "r²SCAN+rVV10 relaxation in VASP, 6 runs (96 to 101 atoms): 200 to 628 s each on 16 vCPUs (AMD EPYC, Intel Xeon).", "r²SCAN response to a field in VASP, 4 runs (98 to 101 atoms): 1,032 to 1,999 s each on 16 vCPUs (AMD EPYC, Intel Xeon).", "r²SCAN+rVV10 force constants in VASP, 4 runs (98 to 101 atoms): 421 to 683 s each on 16 vCPUs (AMD EPYC, Intel Xeon).", "r²SCAN+rVV10 elastic constants in VASP, 6 runs (96 to 101 atoms): 675 to 1,085 s each on 16 vCPUs (AMD EPYC, Intel Xeon).", "HSE06 levels in VASP, 4 runs (98 to 101 atoms): 110 to 187 s each on 16 vCPUs (AMD EPYC, Intel Xeon).", "r²SCAN optical spectrum in VASP, 4 runs (98 to 101 atoms): 332 to 630 s each on 16 vCPUs (AMD EPYC, Intel Xeon)."]}